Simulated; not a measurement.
{"formula": "Cu2Cr3NbS8", "space_group": "Pmna", "property": "Bader charges", "method": {"name": "r²SCAN, with Bader's analysis of the density", "program": "our DFT code", "known_error": "In our tests on over 100 crystals, our DFT code's and VASP's mean charges of an element differed by 0.01 e in the median, and by about 0.3 e at most, in perchlorates, where our DFT code's match a calculation with all the electrons."}, "notes": ["A Bader charge is not an oxidation state: in a salt it's usually smaller, and in an alloy it also counts how the atoms share the space.", "Our own script averages the atoms' charges, and gives any maximum of the density on a bond between two like atoms of a non-metal or metalloid to those atoms.", "Electrons between the atoms, as in an electride, count as an atom's unless the density has a maximum there.", "The remaining notes are on the crystal's structure and ground state.", "r²SCAN can give a metal moments that are too large, or that the real one lacks, and can choose the wrong order."], "caution": "The crystal's structure or ground state is in some doubt; see the notes after the results.", "structure": {"cell": {"a": 7.098, "b": 6.964, "c": 9.931}, "sites": [["Cu", "4h", 0, 0.2335, 0.3744], ["Cr", "2a", 0, 0, 0], ["Cr", "4g", 0.25, 0.7438, 0.25], ["Nb", "2d", 0, 0.5, 0], ["S", "4h", 0, 0.0258, 0.7595], ["S", "4h", 0, 0.4954, 0.7526], ["S", "8i", 0.2409, 0.2456, 0.9934]], "relaxed_in": "r²SCAN", "starting_structure": "a calculated one from the Materials Project"}, "values": {"mean_charges_e": {"Cu": 0.62, "Cr": 1.39, "Nb": 2.05, "S": -0.93}, "mean_basin_volumes_Å3": {"Cu": 13.4, "Cr": 9.7, "Nb": 11.9, "S": 22.2}}, "ground_state": {"method": "r²SCAN", "program": "our DFT code", "energy_above_hull_meV_per_atom": 0, "magnetic_order": "antiferromagnetic"}, "notes_on_the_results": {"notes": ["The remaining notes are on the crystal's structure and ground state.", "The crystal's relaxation began in space group P222_1 with 28 atoms in the primitive cell, and ended within 0.03 Å of the higher symmetry of space group Pmna.", "The ground state's bands, in r²SCAN, touch or overlap only slightly, and that functional can close a real gap."]}, "run_times": {"this_property": ["Our DFT code, r²SCAN single point with Bader charges (56 atoms, 96 k-points, spin-polarised): 6.4 min on 16 vCPUs (AMD EPYC)."]}}